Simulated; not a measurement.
{"formula": "Ba2Pd2Au", "space_group": "C2/m", "property": "optical response and colour of a metal", "method": {"name": "r²SCAN", "program": "dft", "known_error": "In our tests on 21 metals, its reflectance near 633 nm missed the measured one by 4 percentage points in the median, but by 19 to 28 in copper, TiN and AuAl₂, and in an earlier test by 38 in VN."}, "notes": ["The spectrum is that of independent particles, without local fields or spin–orbit coupling. The free electrons' damping isn't calculated, but taken as 0.1 eV. The transitions between bands are smeared by 0.1 eV, and their lifetimes, which would smooth peaks and dips, are left out.", "A reflectance is a flat surface's at normal incidence, and the colour is that of its mirror reflection in daylight. They and ε are means over polarisations. The film is free-standing and has that mean ε, and the sunlight is AM1.5G. The sphere is far smaller than the wavelength, and a value for a range is a mean over photon energy.", "r²SCAN puts the filled d bands of Au too high, so any transitions from them begin too low, in a true metal by some tenths of an eV.", "The lowest plasmon is taken as the first energy at which ε₁ rises through zero with an ε₂ under 2, or under 5 if that zero is sharp. The strongest peak of energy loss can lie far higher. Over 8 eV ε₁ often grazes zero, so the plasmon can be many eV wide, and another zero could have counted. Its energy hasn't been tested against measurement."], "structure": {"cell": {"a": 11.67, "b": 4.646, "c": 11.89, "beta": 116.06}, "sites": [["Ba", "4i", 0.0915, 0, 0.3945], ["Ba", "4i", 0.3054, 0, 0.8617], ["Pd", "4i", 0.039, 0, 0.9112], ["Pd", "4i", 0.3822, 0, 0.3961], ["Au", "4i", 0.4207, 0, 0.1834]], "relaxed_in": "r²SCAN", "starting_structure": "a calculated one from the Alexandria database"}, "values": {"unscreened_plasma_energy_of_free_electrons_eV": 2.29, "least_unscreened_plasma_energy_over_polarisations_eV": 1.72, "polarisation_of_plasmon_and_onset": "in the direction in which the crystal conducts best", "lowest_plasmon_eV": 20.24, "interband_onset_eV": null, "reflectance_percent": {"450 nm": 41, "550 nm": 39, "633 nm": 41, "650 nm": 42}, "permittivity_at_633_nm": {"ε1": 2.9, "ε2": 12}, "interband_ε2": {"0.5 eV": 32, "0.75 eV": 27, "1 eV": 23, "1.25 eV": 15, "1.5 eV": 12, "2 eV": 11, "3 eV": 9.9, "5 eV": 4.3}, "colour_CIELAB": {"L*": 69, "a*": 1, "b*": -2, "C*": 2}, "sunlight_absorbed_by_an_opaque_piece_percent": 55, "daylight_through_a_10_nm_film_percent": 38, "width_of_hyperbolic_range_eV": 0.0, "absorption_of_a_small_sphere_in_water_um2_per_um3": {"400 to 700 nm": 19, "700 to 1350 nm": 8.1}, "mean_interband_ε2_from_800_to_2500_nm": 21}, "ground_state": {"method": "r²SCAN", "program": "dft", "energy_above_hull_meV_per_atom": 67, "magnetic_order": "none"}, "notes_on_the_results": {"notes": ["The free electrons' plasma energy is 2.29 eV (2.5 along b, 2.5 nearly perpendicular to the ab plane and 1.7 at 9° from a). The plasmon is given for light polarised in the direction in which the crystal conducts best. That polarisation's ε₁ first rises through zero at 0.59 eV, but with an ε₂ of 30 that is too damped to count as a plasmon. The lowest zero that is sharp, or has little loss, is the plasmon at 20.24 eV.", "For light polarised in the direction in which the crystal conducts best, the ε₂ of the transitions between bands is already over 1 at 0.3 eV, the lowest energy that is looked at, so no onset is given. A clear window, in which it stays under 1 just above the plasmon, is looked for only where the plasmon lies under 5 eV.", "At 633 nm, depending on the polarisation, the reflectance runs from 39 to 45%, a contrast of 6 points.", "The absorption of a small sphere of it in water has no strong, clear peak between 0.5 and 5 eV, but rises to 98 μm² per μm³ by 5 eV. The sphere's plasmon needs ε₁ near −3.5 and a small ε₂.", "From 2.92 eV to 8 eV, the highest that is looked at, ε₁ is negative for one polarisation and positive for another, and that is the widest of several such stretches. But to count as hyperbolic it has to be larger in size than ε₂ in both, and no such range is 0.05 eV wide. Within that stretch it comes nearest at 5.72 eV, where ε is −1.2 + 2.6i along b and 1.3 + 4.2i at 48° from a."]}, "run_times": {"this_property": ["r²SCAN single point with independent-particle optics (10 atoms, 240 k-points, 195 bands, k·p interpolation between the k-points): 2.8 min on 16 vCPUs (Intel Xeon)."]}}